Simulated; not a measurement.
{"formula": "Sr2Ti6O11N2", "space_group": "Cm", "property": "orbital make-up of the electronic states", "method": {"name": "r²SCAN, with Löwdin's projections of the states", "program": "our DFT code", "known_error": "In our tests on 61 crystals, our DFT code and VASP agreed within 0.05 eV on a centre and 1 point on a share nine times in ten, but another choice of orbitals often changes a share by 10 to 60% of itself, and typically moves a centre by 0.1 eV, or by 0.3 for an early metal's d and 0.7 for a metal's p."}, "notes": ["Our DFT code projects the states on free atoms' orbitals, made orthogonal by Löwdin's method, and our own script averages over energy, so counts and shares are approximate.", "A shell's centre is the mean energy of the middle 80% of its filled states, over all its element's atoms, and its marks are the means around their 10% and 90% points. Its count includes its share of the bonds, so a formally empty shell has one too.", "What a shell has below the lowest energy that is counted, as in the 2s bands of N, O and F, is left out, so its count can be short.", "Energies are from the valence-band top, and states are counted down to −12 eV. A shell may have gaps between its marks, so its centre is a mean and needn't be a level. Weight in a distant band can pull a mark far out, and the centre too.", "The shares of the highest filled and the lowest empty state are means over any states that are degenerate with them. Those within 0.3 eV can differ, since a flatter band nearby can outweigh that state.", "The rest of the states lies in shells that aren't named, such as most elements' outer s, or in no orbital, as between the atoms. Most metals' empty p shells aren't projected on, so their neighbours' counts and shares take in part of that weight.", "The empty d shell of Sr is projected on for the shares, and not for the counts.", "The d shell of Sr is wide enough to take in part of the neighbours' states, so its weight in the filled states can be too high.", "The remaining notes are on the crystal's structure and ground state.", "The gap in r²SCAN is typically 20 to 30% too narrow, by our tests."], "caution": "The crystal's structure or ground state is in some doubt; see the notes after the results.", "values": {"filled_shells": {"Ti 3d": {"electrons_per_atom": 2.0, "centre_eV": -3.54, "lower_mark_eV": -5.0, "upper_mark_eV": -1.4}, "O 2p": {"electrons_per_atom": 5.0, "centre_eV": -3.11, "lower_mark_eV": -4.9, "upper_mark_eV": -1.4}, "N 2p": {"electrons_per_atom": 4.1, "centre_eV": -1.67, "lower_mark_eV": -4.0, "upper_mark_eV": -0.3}}, "shares_within_0.3_eV_of_the_valence_band_top_percent": {"N 2p": 64, "O 2p": 21, "Ti 3d": 11, "Sr 4d": 1, "the rest": 3}, "shares_within_0.3_eV_of_the_conduction_band_bottom_percent": {"Ti 3d": 87, "O 2p": 8, "N 2p": 2, "Sr 4d": 1, "the rest": 2}, "shares_of_the_highest_filled_state_percent": {"N 2p": 65, "O 2p": 22, "Ti 3d": 9, "Sr 4d": 1, "the rest": 3}, "shares_of_the_lowest_empty_state_percent": {"Ti 3d": 89, "O 2p": 7, "N 2p": 2, "Sr 4d": 1, "the rest": 1}}, "structure": {"cell": {"a": 14.854, "b": 3.848, "c": 9.23, "beta": 99.22}, "sites": [["Sr", "2a", 0, 0, 0], ["Sr", "2a", 0.0907, 0, 0.5389], ["Ti", "2a", 0.3032, 0, 0.9863], ["Ti", "2a", 0.3841, 0, 0.3098], ["Ti", "2a", 0.4256, 0, 0.6696], ["Ti", "2a", 0.6668, 0, 0.8524], ["Ti", "2a", 0.7202, 0, 0.1931], ["Ti", "2a", 0.7804, 0, 0.521], ["O", "2a", 0.3052, 0, 0.5201], ["O", "2a", 0.3957, 0, 0.8561], ["O", "2a", 0.4357, 0, 0.1494], ["O", "2a", 0.479, 0, 0.4711], ["O", "2a", 0.5484, 0, 0.749], ["O", "2a", 0.619, 0, 0.0438], ["O", "2a", 0.6752, 0, 0.3689], ["O", "2a", 0.7074, 0, 0.6548], ["O", "2a", 0.7969, 0, -0.0051], ["O", "2a", 0.8509, 0, 0.3321], ["O", "2a", 0.9069, 0, 0.6442], ["N", "2a", 0.1901, 0, 0.8611], ["N", "2a", 0.256, 0, 0.1792]], "relaxed_in": "r²SCAN", "starting_structure": "a calculated one from the Materials Project"}, "ground_state": {"method": "r²SCAN", "program": "our DFT code", "energy_above_hull_meV_per_atom": 38, "magnetic_order": "none"}, "notes_on_the_results": {"notes": ["The remaining notes are on the crystal's structure and ground state.", "Learned potentials relaxed some other structures of this formula and put them higher, and DFT didn't calculate them, so one may still be lower."]}, "run_times": {"this_property": ["Our DFT code, r²SCAN single point with density of states, 2 runs (21 atoms, 147 k-points, 1,350-point k-mesh for the density of states): 2.2 to 2.3 min each on 16 vCPUs (AMD EPYC).", "Of these, the runs added for the analysis of the shells (methods run: r²SCAN) used 37 vCPU-minutes.", "Of these, the runs added for the analysis of the band edges (methods run: r²SCAN) used 35 vCPU-minutes.", "A calculation may also rest on runs that weren't added for it."]}}